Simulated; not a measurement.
{"property": "migration barrier, by several methods", "host": "Si3N4", "host_structure": "β-phase", "defect": "interstitial Ag", "charge": 1, "unpaired_electrons": 0, "definition": "The highest point of the lowest path that was found on which the guest can travel without end in at least one direction, counted from the defect's lowest form (a form is a relaxed local minimum), at a fixed charge and spin. As for diffusion in equilibrium, the path needn't pass through that form, though a guest that starts there has to get out of it first. The guest may take a host atom's site while that atom stays beside it (within 3.3 Å for the lowest form, unless the path has a lower one, and about 4.3 Å on the way, or 0.3 Å more in the larger cell). It leaves out the energy to form the defect, and any trapping at others. That path is r²SCAN's, for travel along [0 0 1]. A rough first look in r²SCAN tried the charges +2, +1 and 0, and set aside +2, for which it had no lowest form that held its carriers. This one was taken as the lowest of the rest over part of the gap. It needn't be the stable one at a given Fermi level.", "in_every_method": "The structures are r²SCAN's, in fixed supercells on the host's r²SCAN lattice, and the other methods' values are at those. A method shares the doubts of those that it builds on. There is no zero-point, thermal or spin–orbit term, and the two functionals have no added dispersion term. The values are for supercells with no spin polarisation, and a state with opposite moments on two parts of the defect can be lower. A charged cell has a uniform background, and no correction, which would nearly cancel in a barrier.", "check_against_measurements": "Only the two functionals were set against measurements of anything like this defect. The search can miss a lower form or path, which no later method would mend, and a measured barrier can include trapping or be along a harder direction.", "methods": [{"method": "r²SCAN", "program": "dft", "how": "Plane-wave PAW DFT, on the host's r²SCAN lattice, with the supercell fixed and all atoms free. Forms were relaxed from many starts and joined by climbing-image elastic bands, in r²SCAN at 420 eV, in 126 sites with one mean-value k-point. The search then went on from its low forms and hops in 280 sites with the Γ point. In all it took 50 relaxations and 8 bands in r²SCAN. r²SCAN's barrier is from single points on the deciding structures, at 520 eV with one mean-value k-point. Those runs were made earlier, and aren't among the times below.", "known_error": "It missed 10 loosely measured barriers of interstitials, most in nitrides, by 0.43 eV on average (at worst 1.15 too low).", "barrier_eV": 0.07}, {"method": "HSE06", "program": "dft", "how": "r²SCAN's value, plus the change from r²SCAN to HSE06 in self-consistent single points, in 126 sites at 520 eV with one mean-value k-point.", "known_error": "With its own structures it did about as well as r²SCAN on those.", "barrier_eV": 0.07}, {"method": "RPA+ on r²SCAN's orbitals", "program": "dft", "how": "r²SCAN's value, plus the change from r²SCAN to exact exchange with random-phase correlation and a local short-range correction, evaluated once on r²SCAN's orbitals. That is for the whole cell of 126 sites at 500 eV, without the cores' correlation, at the one k-point (½, ½, 0).", "known_error": "It wasn't checked on this sort of defect, and was no nearer than r²SCAN to other guests' measured barriers. Another k-point moved its change by up to 0.24 eV in a test with a small gap, and by 0.03 or less in four others.", "barrier_eV": 0.06, "each_run_with_its_scf": ["24.5 minutes on 32 vCPUs, with 25 GiB", "27.3 minutes on 32 vCPUs, with 25 GiB"]}, {"method": "RPA+ on HSE06's orbitals", "program": "dft", "how": "HSE06's value, plus the change from HSE06 to exact exchange with random-phase correlation and a local short-range correction, evaluated once on HSE06's orbitals. That is for the whole cell of 126 sites at 500 eV, without the cores' correlation, at the one k-point (½, ½, 0).", "known_error": "It wasn't checked on this sort of defect, and was no nearer than r²SCAN to other guests' measured barriers. Other k-points moved its change by up to 0.05 eV in five hops in Si and Ge.", "barrier_eV": 0.07, "each_run_with_its_scf": ["29.7 minutes on 32 vCPUs, with 32 GiB", "27.3 minutes on 32 vCPUs, with 32 GiB"]}, {"method": "CCSD(T) embedded in RPA+", "program": "dft", "how": "The value in RPA+ on HSE06's orbitals, plus the change when coupled cluster with singles, doubles and perturbative triples replaces it for 66 electrons on and around 1 Ag and 6 N, in the same cell and at the same k-point. It keeps about 8 to 11 virtual natural orbitals for each occupied one, with an MP2 correction for more. The rest of the crystal stays in RPA+.", "known_error": "It wasn't checked on this sort of defect, and was no nearer than r²SCAN to other guests' measured barriers. A larger region or more virtual orbitals moved it by up to 0.03 eV in five simple closed-shell hops.", "barrier_eV": 0.05, "each_run_with_its_scf_and_rpa": ["74.5 minutes on 32 vCPUs, with 42 GiB", "74.2 minutes on 32 vCPUs, with 42 GiB"]}], "warnings_in_those_runs": {"correlation_precision": "With these settings, the correlated method runs partly below double precision."}, "structures": {"about": "r²SCAN's places in the smaller cell, in Å, of the atoms near the change, at the minimum and then at the saddle, where like atoms are paired by nearness. The saddle needn't lie beside the minimum, so the arrows needn't show a single hop, and an atom's periodic image may be nearer to the guest than the place that is shown. A star marks CCSD(T)'s region.", "unit_cell_ang": [[7.605, 0.0, 0.0], [-3.803, 6.587, 0.0], [0.0, 0.0, 2.906]], "supercell_ang": [[0.0, 0.0, 8.717], [0.0, 13.173, 0.0], [-11.408, -6.587, 0.0]], "atoms": ["Ag* 0.00 0.00 0.00 → 0.00 0.00 -0.71", "N* -1.03 2.16 0.02 → -1.03 2.18 0.01", "N* -1.36 -1.97 0.02 → -1.37 -1.98 0.01", "N* 2.39 -0.19 0.02 → 2.40 -0.20 0.01", "N* 1.03 -2.18 -1.43 → 1.03 -2.18 -1.43", "N* 1.38 1.98 -1.43 → 1.37 1.98 -1.43", "N* -2.40 0.20 -1.43 → -2.40 0.19 -1.43", "Si -2.49 1.17 0.02 → -2.47 1.17 0.03", "Si 0.24 -2.74 0.02 → 0.23 -2.73 0.03", "Si 2.26 1.57 0.02 → 2.25 1.56 0.03", "N -2.40 0.20 1.47 → -2.39 0.20 1.46", "N 1.38 1.98 1.47 → 1.37 1.97 1.46", "N 1.03 -2.18 1.47 → 1.02 -2.18 1.46", "Si -0.21 2.70 -1.45 → -0.22 2.73 -1.45", "Si -2.23 -1.54 -1.45 → -2.25 -1.56 -1.45", "Si 2.45 -1.17 -1.45 → 2.48 -1.17 -1.45", "Si -2.23 -1.54 1.48 → -2.22 -1.53 1.48", "Si -0.21 2.70 1.48 → -0.21 2.69 1.48", "Si 2.45 -1.16 1.48 → 2.43 -1.16 1.48", "N -1.02 2.17 -2.89 → -1.02 2.17 -2.89", "N -1.37 -1.97 -2.89 → -1.37 -1.97 -2.89", "N 2.39 -0.20 -2.89 → 2.40 -0.20 -2.89"]}, "run_times": ["r²SCAN single point, in the DFT code, 2 runs (127 atoms): 11 to 13 s each on 16 vCPUs (AMD EPYC).", "HSE06 single point, in the DFT code, 2 runs (127 atoms): 55 to 65 s each on 16 vCPUs (AMD EPYC).", "RPA+ single point on r²SCAN's orbitals, in the DFT code, 2 runs (127 atoms): 1,470 to 1,638 s each on 32 vCPUs (AMD EPYC).", "RPA+ single point on HSE06's orbitals, in the DFT code, 2 runs (127 atoms): 1,642 to 1,783 s each on 32 vCPUs (AMD EPYC).", "CCSD(T) within RPA+ single point on HSE06's orbitals, in the DFT code, 2 runs (127 atoms): 4,455 to 4,472 s each on 32 vCPUs (AMD EPYC)."]}